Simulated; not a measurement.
{"formula": "Zn3BeTe4", "space_group": "P-43m", "property": "phonon spectrum", "method": {"name": "harmonic phonons by finite displacements in r²SCAN+rVV10", "program": "The DFT code for the forces and phonopy 4.13 for the interpolation, with our own scripts for the force constants and sums", "known_error": "In our tests of r²SCAN on insulators without moments, the highest optical frequency at Γ, without any longitudinal shift, was typically 1.3% from the measured one (91 crystals) and the entropy at 298 K 1.2% (62), with nine in ten within about 6 and 4%, but one soft polar mode was 30% too low."}, "notes": ["The force constants are from frozen waves at 5 distinct wavevectors, on a superlattice that is at least 16 Å across.", "The LO–TO splitting is from Born charges and ε∞ found by perturbation theory with r²SCAN.", "The optical frequencies at Γ are without the shift of the longitudinal modes.", "The sums over the modes are given whether or not the crystal survives to each temperature, and leave out anharmonicity and thermal expansion.", "An instability between the calculated wavevectors could be missed, as could a weak one to a uniform strain.", "The Debye temperature is that of a Debye spectrum with the same mean frequency, and can lie far from the usual one, which rests on the sound waves.", "The dispersion's lines are in the reciprocal axes of the conventional cell, and run from Γ up to the wave that doubles the primitive cell. A point with * is interpolated, which is least sure for the lowest branches, and can make a real mode imaginary. At ζ = 0 the longitudinal modes have their shift for that direction.", "The values leave out spin–orbit coupling.", "The remaining notes are on the crystal's structure and ground state.", "The gap in r²SCAN+rVV10 is typically 20 to 30% too narrow, by our tests.", "With spin–orbit coupling a gap in r²SCAN+rVV10 is usually too narrow, so it needn't be nearer the real one than the gap without."], "values": {"has_imaginary_modes": false, "highest_frequency_cm-1": 431, "optical_frequencies_at_gamma_cm-1": [58, 58, 58, 72, 72, 72, 143, 152, 152, 178, 178, 178, 186, 186, 186, 187, 187, 187, 420, 420, 420], "highest_longitudinal_frequency_at_gamma_cm-1": 431, "frequencies_at_zone_boundary_cm-1": {"R": [46, 46, 46, 46, 46, 52, 52, 52, 138, 145, 145, 145, 179, 180, 180, 186, 186, 186, 188, 188, 188, 425, 425, 425], "X": [51, 51, 57, 57, 76, 86, 87, 87, 95, 105, 134, 136, 170, 170, 182, 182, 187, 187, 188, 195, 207, 403, 403, 431], "M": [53, 55, 58, 58, 77, 82, 82, 87, 112, 121, 121, 128, 173, 175, 184, 184, 184, 185, 190, 197, 197, 406, 406, 423]}, "dispersion_cm-1": {"(ζ, 0, 0)": {"ζ = 0": [0, 0, 0, 58, 58, 58, 72, 72, 73, 143, 152, 152, 178, 178, 179, 187, 187, 187, 187, 187, 205, 420, 420, 431], "ζ = 1/8*": [16, 16, 27, 60, 60, 61, 74, 74, 75, 141, 148, 150, 177, 177, 181, 185, 185, 187, 187, 188, 205, 417, 417, 431], "ζ = 1/4*": [31, 31, 53, 62, 62, 66, 78, 78, 81, 133, 141, 144, 174, 174, 184, 184, 184, 187, 187, 191, 206, 411, 411, 431], "ζ = 3/8*": [44, 44, 60, 60, 73, 75, 84, 84, 87, 118, 136, 139, 172, 172, 182, 182, 187, 187, 187, 194, 207, 406, 406, 431], "ζ = 1/2": [51, 51, 57, 57, 76, 86, 87, 87, 95, 105, 134, 136, 170, 170, 182, 182, 187, 187, 188, 195, 207, 403, 403, 431]}, "(ζ, ζ, 0)": {"ζ = 0": [0, 0, 0, 58, 58, 58, 72, 72, 73, 143, 152, 152, 178, 178, 179, 187, 187, 187, 187, 187, 205, 420, 420, 431], "ζ = 1/8*": [16, 25, 41, 60, 61, 63, 73, 75, 79, 139, 145, 147, 177, 178, 179, 185, 185, 187, 189, 189, 204, 416, 417, 429], "ζ = 1/4*": [32, 48, 62, 67, 69, 73, 74, 79, 91, 128, 132, 139, 175, 177, 178, 185, 185, 188, 191, 193, 201, 411, 412, 422], "ζ = 3/8*": [45, 61, 62, 63, 70, 79, 79, 89, 102, 121, 123, 133, 173, 176, 179, 184, 186, 187, 193, 194, 196, 407, 411, 419], "ζ = 1/2": [53, 55, 58, 58, 77, 82, 82, 87, 112, 121, 121, 128, 173, 175, 184, 184, 184, 185, 190, 197, 197, 406, 406, 423]}, "(ζ, ζ, ζ)": {"ζ = 0": [0, 0, 0, 58, 58, 58, 72, 72, 73, 143, 152, 152, 178, 178, 179, 187, 187, 187, 187, 187, 205, 420, 420, 431], "ζ = 1/8*": [22, 22, 52, 59, 64, 64, 75, 75, 82, 137, 143, 143, 177, 178, 178, 185, 185, 186, 190, 190, 203, 415, 415, 428], "ζ = 1/4": [39, 39, 57, 63, 63, 80, 80, 87, 99, 128, 133, 133, 176, 178, 178, 185, 185, 185, 192, 192, 199, 412, 412, 423], "ζ = 3/8*": [46, 46, 50, 55, 55, 62, 62, 68, 127, 137, 139, 139, 179, 179, 179, 186, 186, 186, 190, 190, 193, 419, 419, 423], "ζ = 1/2": [46, 46, 46, 46, 46, 52, 52, 52, 138, 145, 145, 145, 179, 180, 180, 186, 186, 186, 188, 188, 188, 425, 425, 425]}}, "density_of_states": {"bin_width_cm-1": 25, "percent_of_modes": [0, 5, 19, 11, 4, 10, 4, 32, 2, 0, 0, 0, 0, 0, 0, 0, 11, 1]}, "mean_frequency_cm-1": 163, "mean_frequency_by_element_cm-1": {"Zn": 144, "Be": 403, "Te": 118}, "debye_temperature_of_the_mean_frequency_K": 313, "widest_gap_cm-1": 196, "branch_groups": [{"branches": 12, "range_cm-1": [0, 152], "kinetic_energy_percent": {"Te": 71, "Zn": 28}}, {"branches": 9, "range_cm-1": [170, 207], "kinetic_energy_percent": {"Zn": 63, "Te": 37}}, {"branches": 3, "range_cm-1": [403, 431], "kinetic_energy_percent": {"Be": 96}}], "zero_point_energy_meV_per_atom": 30.4, "vibrational_free_energy_meV_per_atom": {"50 K": 29, "100 K": 24, "200 K": 2, "298 K": -32, "600 K": -177, "1000 K": -428}, "vibrational_entropy_J_per_K_mol_atoms": {"50 K": 5.6, "100 K": 14.6, "200 K": 28.0, "298 K": 37.0, "600 K": 53.8, "1000 K": 66.4}, "isochoric_heat_capacity_J_per_K_mol_atoms": {"50 K": 9.2, "100 K": 16.6, "200 K": 21.7, "298 K": 23.3, "600 K": 24.5, "1000 K": 24.8}, "isochoric_specific_heat_at_298_K_J_per_g_K": 0.26, "mean_on_site_force_constant_N_per_m": {"Zn": 93, "Be": 88, "Te": 131}, "rms_displacement_along_one_axis_at_298_K_Å": {"Zn": 0.116, "Be": 0.114, "Te": 0.099}, "rms_displacement_along_one_axis_at_0_K_Å": {"Zn": 0.049, "Be": 0.073, "Te": 0.038}}, "structure": {"cell": {"a": 5.972}, "sites": [["Zn", "3c", 0, 0.5, 0.5], ["Be", "1a", 0, 0, 0], ["Te", "4e", 0.2393, 0.2393, 0.2393]], "relaxed_in": "r²SCAN+rVV10", "starting_structure": "a calculated one, made by putting other elements into a structure from the Materials Project or the Crystallography Open Database and relaxing it with the learned potential PET-OMat"}, "ground_state": {"method": "r²SCAN+rVV10", "program": "dft", "energy_above_hull_meV_per_atom": 12, "magnetic_order": "none"}, "notes_on_the_results": {"notes": ["The zone's boundary is listed only where a wave doubles the cell. The softest mode there has 59% of its kinetic energy on Te and 41% on Zn. Zn moves furthest."]}, "run_times": {"this_property": ["r²SCAN+rVV10 single point (8 atoms, 128 k-points): 11 s on 4 vCPUs (AMD EPYC).", "r²SCAN+rVV10 single point, 20 runs: from 9 s (8 atoms, 128 k-points) to 47 s (32 atoms, 32 k-points) on 16 vCPUs (AMD EPYC), summing to 7.8 min.", "r²SCAN DFPT permittivity and Born charges with their ground state (8 atoms, 5×5×5 k-mesh, further k-points of its own for the field's response): 41 s on 4 vCPUs (Intel Xeon 6975P-C).", "phonopy, phonon spectrum and thermal properties from given force constants (8 atoms): 2 s on 4 vCPUs (AMD EPYC).", "phonopy, phonon density of states from given force constants (8 atoms): 2 s on 4 vCPUs (AMD EPYC).", "phonopy, phonon dispersion from given force constants (8 atoms): 2 s on 4 vCPUs (AMD EPYC).", "Together these used 2.1 vCPU-hours."]}}